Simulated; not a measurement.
{"formula": "MnFeNiGa", "space_group": "F-43m", "property": "plasma frequency and Fermi velocity", "method": {"name": "r²SCAN", "program": "The DFT code and BoltzTraP2 26.3.1", "known_error": "In our tests on 28 metals, its plasma frequencies missed the measured ones by 13% in the median and were mostly too high, most of all in the magnets Fe and FeSn, at 1.7 and 2.6 times the measured."}, "notes": ["BoltzTraP2 interpolated the bands from 55 irreducible k-points. The sums over the Fermi surface are at 300 K, without spin–orbit coupling. The plasma frequency is Drude's, unscreened. All electrons are taken to have one mean free path λ, which isn't calculated. Correlations that make electrons heavier are left out.", "These are the figures of the magnetic order that is given, and can change much with that order.", "The remaining notes are on the crystal's structure and ground state.", "r²SCAN puts the magnetic metals Cr, Fe and Co too low in energy beside many of their compounds, so one that has been made can seem unstable, most of all where that element is among its competing phases.", "r²SCAN can give a metal moments that are too large, or that the real one lacks, and can choose the wrong order."], "caution": "The crystal's structure or ground state is in some doubt; see the notes after the results.", "values": {"plasma_frequency_eV": 3.74, "rms_fermi_velocity_1e5_m_per_s": 3.7, "resistivity_times_mean_free_path_1e-16_ohm_m2": 15.3, "spin_polarisation_of_current_percent": 55}, "structure": {"cell": {"a": 5.796}, "sites": [["Mn", "4a", 0, 0, 0], ["Fe", "4c", 0.25, 0.25, 0.25], ["Ni", "4d", 0.75, 0.75, 0.75], ["Ga", "4b", 0.5, 0.5, 0.5]], "relaxed_in": "r²SCAN", "starting_structure": "a calculated one from the Open Quantum Materials Database"}, "ground_state": {"method": "r²SCAN", "program": "dft", "energy_above_hull_meV_per_atom": 109, "magnetic_order": "ferrimagnetic"}, "notes_on_the_results": {"notes": ["The mean plasma frequency is 3.30 eV for the majority spin and 1.77 eV for the minority spin, which add in squares. In these sums the two spins have 0.21 and 0.27 states per eV and atom, with root-mean-square velocities of 4.93 and 2.34 × 10⁵ m/s. With one relaxation time, the current's spin polarisation is 55%, in favour of the majority spin.", "The remaining notes are on the crystal's structure and ground state.", "In its magnetic order, a distortion shifts atoms by up to 0.07 Å, which is averaged out in the structure that is given."]}, "run_times": {"this_property": ["r²SCAN single point with band energies, 3 runs (16 atoms, 1,372 k-points, spin-polarised): from 37 s (bands at 28 k-points) to 1.8 min (bands at 320 k-points) on 16 vCPUs (AMD EPYC), summing to 3.1 min.", "BoltzTraP2, band interpolation and Boltzmann transport, 2 runs (16 atoms, 15 bands): 5 s (55 irreducible k-points) and 6 s (28 irreducible k-points) on 4 vCPUs (AMD EPYC).", "Together these used 51 vCPU-minutes."]}}